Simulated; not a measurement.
{"formula": "CdAs2", "space_group": "P4_12_12", "property": "orbital make-up of the electronic states", "method": {"name": "r²SCAN+rVV10, with Löwdin's projections of the states", "program": "our DFT code", "known_error": "In our tests on 61 crystals, our DFT code and VASP agreed within 0.05 eV on a centre and 1 point on a share nine times in ten, but another choice of orbitals often changes a share by 10 to 60% of itself, and typically moves a centre by 0.1 eV, or by 0.3 for an early metal's d and 0.7 for a metal's p."}, "notes": ["Our DFT code projects the states on free atoms' orbitals, made orthogonal by Löwdin's method, and our own script averages over energy, so counts and shares are approximate.", "A shell's centre is the mean energy of the middle 80% of its filled states, over all its element's atoms, and its marks are the means around their 10% and 90% points. Its count includes its share of the bonds, so a formally empty shell has one too.", "In our tests against measurement (in arXiv:1505.05245 and arXiv:2007.11150), r²SCAN put the d states of Zn and Cd 1.6 to 3.2 eV too high.", "Energies are from the valence-band top, and states are counted down to −17 eV. A shell may have gaps between its marks, so its centre is a mean and needn't be a level. Weight in a distant band can pull a mark far out, and the centre too.", "The shares of the highest filled and the lowest empty state are means over any states that are degenerate with them. Those within 0.3 eV can differ, since a flatter band nearby can outweigh that state.", "The rest of the states lies in shells that aren't named, such as most elements' outer s, or in no orbital, as between the atoms. Most metals' empty p shells aren't projected on, so their neighbours' counts and shares take in part of that weight.", "The remaining notes are on the crystal's structure and ground state.", "The gap in r²SCAN+rVV10 is typically 20 to 30% too narrow, by our tests."], "caution": "The crystal's structure or ground state is in some doubt; see the notes after the results.", "structure": {"cell": {"a": 5.607, "c": 20.621}, "sites": [["Cd", "8b", 0.1271, 0.3559, 0.299], ["As", "8b", 0.0069, 0.0255, 0.1269], ["As", "8b", 0.1844, 0.7104, 0.0605]], "relaxed_in": "r²SCAN+rVV10", "starting_structure": "a guess, made by putting other elements into another crystal's structure, and relaxing or resizing it with learned potentials"}, "values": {"filled_shells": {"Cd 4d": {"electrons_per_atom": 10.0, "centre_eV": -8.36, "lower_mark_eV": -8.8, "upper_mark_eV": -7.9}, "As 4s": {"electrons_per_atom": 1.7, "centre_eV": -10.69, "lower_mark_eV": -13.2, "upper_mark_eV": -5.2}, "As 4p": {"electrons_per_atom": 3.7, "centre_eV": -2.76, "lower_mark_eV": -7.4, "upper_mark_eV": -0.5}}, "shares_within_0.3_eV_of_the_valence_band_top_percent": {"As 4p": 88, "Cd 4d": 2, "As 4s": 2, "the rest": 7}, "shares_within_0.3_eV_of_the_conduction_band_bottom_percent": {"As 4p": 57, "As 4s": 19, "Cd 4d": 1, "the rest": 24}, "shares_of_the_highest_filled_state_percent": {"As 4p": 90, "Cd 4d": 3, "As 4s": 2, "the rest": 6}, "shares_of_the_lowest_empty_state_percent": {"As 4p": 37, "As 4s": 28, "the rest": 35}}, "ground_state": {"method": "r²SCAN+rVV10", "program": "our DFT code", "energy_above_hull_meV_per_atom": 22, "magnetic_order": "none"}, "notes_on_the_results": {"notes": ["The remaining notes are on the crystal's structure and ground state.", "The crystal lies 22 meV per atom above another structure of this formula, one from the Materials Project in space group I4_122."]}, "run_times": {"this_property": ["Our DFT code, r²SCAN+rVV10 single point with density of states (24 atoms, 75 k-points, 300-point k-mesh for the density of states): 1.7 min on 16 vCPUs (AMD EPYC)."]}}